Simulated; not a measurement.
{"formula": "Cu2MgO4", "space_group": "I4_1/a", "property": "point defect", "of": {"defect": "N on O's site"}, "method": {"name": "r²SCAN supercell at one k-point, searched from several starting structures in PBEsol, corrected for its size, and set against HSE06's band edges", "program": "VASP 6.6.1, with our DFT code for the band edges and the permittivity, and pydefect 0.10.1 for the correction", "known_error": "Twenty-four acceptors' levels were 0.26 eV from measured ones on average, and mostly too deep; formation energies were 0.5 eV off for Schottky and Frenkel pairs, nearly all in halides, and a like calculation of neutral oxygen vacancies was 0.8 eV off."}, "notes": ["Charges from +1 to −1 were calculated, in a supercell of 84 atoms whose images lie 9.7 Å apart. There, at one mean-value k-point, away from Γ, VASP relaxed ten defect structures with PBEsol, and then, with r²SCAN, the best at each charge that the defect held. A relaxation stops, often at its first step in the second functional, once it is predicted to gain under 4 meV more in the first or 8 meV in the second, and that gain is counted. One that runs out of steps may have up to 50 meV left. The size correction (after Kumagai and Oba) uses a static permittivity of 11 to 24 by axis.", "Only the nearest neighbours are listed, so longer bonds may be left out.", "The remaining notes are on the crystal's structure and ground state.", "In our tests on oxides and fluorides of Cu or Ag that is beyond divalent, the gap in r²SCAN was typically 45 to 65% narrower than HSE06's, which may itself be too wide."], "caution": "Some of these results are doubtful; see the notes after them.", "values": {"host_band_gap_eV": 2.12, "stable_charges": [1, 0], "transition_levels": [{"charges": "+1/0", "above_valence_band_eV": 1.76, "below_conduction_band_eV": 0.36}], "formation_energy_with_fermi_level_at_valence_band_top_eV": {"+1": 3.31, "0": 5.08, "-1": 7.25}, "formation_energy_with_fermi_level_in_mid_gap_eV": 4.37, "growth_for_these_energies": {"chemical_potentials_from_elements_at_0_K_eV": {"N": -1.26, "O": 0.0}, "in_equilibrium_with": ["the phases into which the crystal would decompose, in its place", "solid MgO from the Materials Project", "solid Mg(NO₃)₂ from the Materials Project"]}, "unpaired_electrons": {"+1": 0, "0": 1}}, "structure": {"origin_choice": 2, "cell": {"a": 5.368, "c": 9.313}, "sites": [["Cu", "8c", 0, 0, 0], ["Mg", "4b", 0, 0.25, 0.625], ["O", "16f", 0.1569, 0.0468, 0.8272]], "relaxed_in": "r²SCAN", "starting_structure": "a calculated one from the Materials Project"}, "ground_state": {"method": "r²SCAN", "program": "our DFT code", "energy_above_hull_meV_per_atom": 12, "magnetic_order": "none"}, "notes_on_the_results": {"notes": ["Aligned by the mean electrostatic potential, HSE06's valence-band top lies 0.93 eV below r²SCAN's, and its conduction-band bottom 0.33 eV above r²SCAN's, whose gap is 0.86 eV with the supercell's settings. Unless it is said below, a deep level stays put while those edges move, so its depth changes by that edge's shift.", "No negative state was found to be stable in the gap (though the crossing (0/−1) lies only 0.06 eV inside the conduction band). At a charge of 0 the electron has a wide orbital made of the band's own states, so that electron's energy is counted from the conduction-band bottom, and moves with it from r²SCAN to HSE06.", "At a charge of 0, with one unpaired electron and 51% of the atoms' spin on one Cu, it has 1 O at 1.35 Å, 2 Cu at 1.85 to 1.92 Å and 1 Mg at 2.16 Å, where O had 2 Cu at 1.83 Å and 1 Mg at 2.19 Å, and lies 0.8 Å off the site. At a charge of +1, it has 1 O at 1.36 Å, 2 Cu at 1.84 to 1.96 Å and 1 Mg at 2.16 Å, where O had 2 Cu at 1.83 Å and 1 Mg at 2.19 Å, and lies 0.8 Å off the site.", "At a charge of −1 it or the atoms near it can rearrange, but the best such structure that was found misses being stable by 0.06 eV where it comes nearest: it has 2 Cu at 1.82 Å and 1 Mg at 2.22 Å, where O had 2 Cu at 1.83 Å and 1 Mg at 2.19 Å.", "By these energies the crystal can't form from O₂ at 1000 K and 1 bar (−1.10 eV for O), so, of the growths that its competing phases allow, the one that needs the least of that gas is taken, whether or not it is the best. These energies put the crystal 10 meV per atom above its competing phases of other formulas, which is within the functional's error, so it is taken as level with them, which narrows the chemical potentials' range or fixes them.", "The remaining notes are on the crystal's structure and ground state.", "The crystal's relaxation moved far from the starting structure."]}, "run_times": {"this_property": ["Our DFT code, r²SCAN single point (14 atoms, 75 k-points): 6 s on 4 vCPUs (AMD EPYC).", "Our DFT code, HSE06 single point with band energies (14 atoms, 5×5×5 k-mesh, bands at 1 k-point): 52 s on 16 vCPUs (AMD EPYC).", "Our DFT code, r²SCAN single point with band energies (14 atoms, 128 k-points, bands at 4 k-points): 9 s on 4 vCPUs (AMD EPYC).", "Our DFT code, r²SCAN DFPT Γ-point phonons, permittivity and Born charges with their ground state (14 atoms, 6×6×6 k-mesh, further k-points of its own for the field's response): 41 s on 16 vCPUs (AMD EPYC).", "pydefect, finite-size charge corrections, 9 runs: 2 to 3 s each on 4 vCPUs (AMD EPYC), summing to 22 s.", "Its runs, timed or not, include those on the perfect crystal, and any on an element, but not those behind its hull of competing phases."]}}